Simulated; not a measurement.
{"formula": "BaMoO4", "space_group": "I4_1/a", "property": "the phonon spectrum, its stability, and the vibrational entropy and zero-point energy", "method": {"name": "harmonic phonons, starting from the crystal as relaxed in r²SCAN", "program": "dft", "settings": {"functional": "r2SCAN"}, "run_in": "r²SCAN", "as_run": ["Harmonic phonons with r²SCAN, by frozen waves at 4 distinct wavevectors, interpolated by phonopy from a superlattice that is at least 11 Å across. The LO–TO splitting is from Born charges and ε∞ found by perturbation theory with r²SCAN."], "by_quantity": ["standard entropy: r²SCAN, harmonic, at 298 K", "heat capacity: r²SCAN, harmonic, at constant volume, at 298 K", "highest phonon at Γ without LO–TO splitting: r²SCAN, harmonic"], "in_general": "Force constants come from frozen waves, after relaxing the crystal again if the functional is another, and the LO–TO splitting from Born charges. Anharmonicity is left out, so a structure that heat keeps stable can have imaginary modes. Soft modes depend strongly on the cell, and therefore on the functional. Nine in ten simple crystals' entropies lie within 6% of measured ones (76 tests; CRC Handbook; Robie and Hemingway, 1995). The DFT code gives the forces and Born charges. Our own scripts find the force constants and frequencies at the calculated wavevectors. phonopy interpolates between them, and the scripts sum over its modes."}, "notes": ["Harmonic phonons with r²SCAN, by frozen waves at 4 distinct wavevectors, interpolated by phonopy from a superlattice that is at least 11 Å across. The LO–TO splitting is from Born charges and ε∞ found by perturbation theory with r²SCAN.", "Dispersion: every mode's frequency in cm⁻¹ along three lines from Γ, in the reciprocal axes of the conventional cell, up to the wave that doubles the primitive cell. A point with * is interpolated. At ζ = 0 the modes have the field of a long wave along that line."], "structure": {"origin_choice": 2, "cell": {"a": 5.615, "c": 12.761}, "sites": [["Ba", "4a", 0, 0.25, 0.125], ["Mo", "4b", 0, 0.25, 0.625], ["O", "16f", 0.1209, 0.0177, 0.7025]], "relaxed_in": "r²SCAN", "starting_structure": "a measured one from the Crystallography Open Database"}, "values": {"has_no_imaginary_phonon_by_r²SCAN": true, "lowest_optical_phonon_at_Γ_(negative_if_imaginary)_by_r²SCAN_in_cm⁻¹": 77, "highest_phonon_at_Γ_without_the_LO_shift_by_r²SCAN_in_cm⁻¹": 908, "lowest_phonon_among_the_waves_that_double_the_cell_(negative_if_imaginary)_by_r²SCAN_in_cm⁻¹": 48, "most_imaginary_phonon_(negative_or_0_if_there_is_none)_by_r²SCAN_in_cm⁻¹": 0, "top_of_the_phonon_spectrum_by_r²SCAN_in_cm⁻¹": 912, "mean_phonon_frequency_by_r²SCAN_in_cm⁻¹": 342, "ratio_of_the_lowest_phonon_gap's_upper_edge_to_its_lower_(1_if_there_is_no_gap)_by_r²SCAN": 1.38, "zero-point_energy_by_r²SCAN_in_meV_per_atom": 63.7, "vibrational_entropy_at_298_K_by_r²SCAN_in_J/(K·mol_of_atoms)": 25.3, "harmonic_heat_capacity_at_298_K_by_r²SCAN_in_J/(K·mol_of_atoms)": 19.3}, "notes_on_the_results": {"notes": ["Stability: no mode is imaginary at the wavevectors that were calculated, and the interpolation finds none between them, though it can miss a weak instability to a uniform strain.", "At Γ the optical modes are at 77, 80 (×2), 99 (×2), 110 (×2), 126, 134, 143 (×2), 149, 194 (×2), 202, 282, 318 (×2), 321, 324, 348, 359 (×2), 371, 374, 799 (×2), 803, 814 (×2), 842, 906 and 908 cm⁻¹. That is without the field of a longitudinal wave, with which the highest is 912 cm⁻¹. No mode elsewhere is higher.", "On the zone's boundary, where a wave doubles the cell, the lowest mode at each point is 48 cm⁻¹ at q = (0, 0, 1), 56 cm⁻¹ at q = (1/2, 1/2, 0) and 57 cm⁻¹ at q = (1/2, 0, 1/2). The softest has 45% of its kinetic energy on Ba, 28% on Mo and 27% on O, and moves the atoms mostly perpendicular to c. O moves furthest. Here q is in the reciprocal axes of the conventional cell.", "Branches, with each element's share of their kinetic energy: 18 from 0 to 204 cm⁻¹ (45% O, 33% Ba, 22% Mo); 10 from 281 to 385 cm⁻¹ (92% O); 8 from 793 to 912 cm⁻¹ (84% O, 16% Mo). The widest gap between them spans 408 cm⁻¹. The lowest gap runs from 204 to 281 cm⁻¹, and the frequency of its upper edge is 1.38 times that of its lower edge.", "The mean frequency is 342 cm⁻¹. By element it is 99 for Ba, 288 for Mo and 417 for O. At 298 K the root-mean-square displacement along one axis, averaged over all directions, is 0.097 Å for Ba, 0.091 Å for Mo and 0.123 Å for O.", "The zero-point energy is 63.7 meV per atom, and the vibrational free energy, with it, is 24 meV per atom at 298 K, −81 at 600 K and −274 at 1000 K. At 298 K the entropy is 25.3 and the heat capacity at constant volume 19.3 J/(K·mol of atoms), which is 77% of 3R. These leave out anharmonicity and thermal expansion.", "Along (ζ, 0, 0), ζ = 0: 0 (×3), 77, 80 (×2), 99, 110 (×2), 117, 126, 134, 143, 149, 179, 194 (×2), 202, 282, 318, 321, 324, 332, 348, 359 (×2), 371, 374, 799 (×2), 803, 814, 842, 906, 908, 912; ζ = 1/2*: 64, 66, 70, 72, 87, 94, 107, 109, 111, 115, 126, 135, 150, 158, 170, 175, 182, 198, 293, 310, 320, 327, 335, 338, 358, 358, 367, 371, 798, 804, 814, 821, 832, 902, 907, 907; ζ = 1: 48 (×2), 66 (×2), 93 (×2), 95 (×2), 114 (×2), 126 (×2), 152 (×2), 166 (×2), 180 (×2), 316 (×2), 321 (×2), 342 (×2), 364 (×2), 368 (×2), 793 (×2), 820 (×2), 873 (×2), 908 (×2).", "Along (ζ, ζ, 0), ζ = 0: as above; ζ = 1/4*: 37, 49, 71, 76, 84, 86, 103, 105, 111, 128, 130, 134, 148, 159, 163, 177, 189, 203, 282, 310, 315, 333, 336, 343, 350, 360, 360, 384, 800, 809, 818, 818, 830, 897, 906, 907; ζ = 1/2: 56 (×2), 70 (×2), 90 (×2), 99 (×2), 121 (×2), 130 (×2), 147 (×2), 174 (×2), 186 (×2), 295 (×2), 319 (×2), 350 (×2), 353 (×2), 375 (×2), 809 (×2), 825 (×2), 854 (×2), 907 (×2).", "Along (0, 0, ζ), ζ = 0: 0 (×3), 77, 80 (×2), 99 (×2), 110 (×2), 134, 143 (×2), 149, 160, 194 (×2), 202, 299, 318 (×2), 321, 324, 348, 359 (×2), 374, 380, 799 (×2), 814 (×2), 842, 899, 906, 908; ζ = 1/2*: 32 (×2), 52, 73 (×2), 93, 99 (×2), 108 (×2), 127, 145, 148 (×2), 156, 188 (×2), 190, 307, 317 (×2), 328, 329, 343, 362 (×2), 371, 375, 796 (×2), 817 (×2), 852, 891, 906, 909; ζ = 1: 48 (×2), 66 (×2), 93 (×2), 95 (×2), 114 (×2), 126 (×2), 152 (×2), 166 (×2), 180 (×2), 316 (×2), 321 (×2), 342 (×2), 364 (×2), 368 (×2), 793 (×2), 820 (×2), 873 (×2), 908 (×2)."]}, "run_times": {"this_calculation": ["r²SCAN single point, 11 runs (12 atoms, 4×4×4 k-mesh): 27 to 71 s each on 4 vCPUs (Intel Xeon), summing to 8.5 min.", "r²SCAN single point, 32 runs (24 atoms, 32 k-points): 15 to 90 s each on 16 vCPUs (Intel Xeon), summing to 18 min.", "r²SCAN DFPT permittivity and Born charges with their ground state (12 atoms, 4×4×4 k-mesh): 48 s on 16 vCPUs (Intel Xeon).", "phonopy, phonon spectrum and thermal properties from given force constants (12 atoms): 14 s on 4 vCPUs (Intel Xeon).", "phonopy, phonon dispersion from given force constants (12 atoms): 2 s on 4 vCPUs (Intel Xeon).", "Together these used 5.6 vCPU-hours."]}}